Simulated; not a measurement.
{"formula": "In2CrF6", "space_group": "P-1", "property": "a calculation that gave no result", "of": {"calculation": "magnetocrystalline anisotropy", "settings": {"functional": "r2SCAN", "self-consistent": false}}, "method": {"name": "magnetocrystalline anisotropy, for the crystal as relaxed in r²SCAN+U (U = 1 eV on Cr)", "program": "dft"}, "notes": ["The remaining notes are on the crystal's structure and ground state.", "In our tests on five chlorides and bromides, the gap in r²SCAN with a U was up to 1.5 eV too narrow. We have tested no fluoride, whose gap may be several eV too narrow.", "r²SCAN+U can choose the wrong magnetic order, or give one to a crystal that really has none."], "structure": {"cell": {"a": 5.016, "b": 5.027, "c": 5.645, "alpha": 74.39, "beta": 66.84, "gamma": 85.98}, "sites": [["In", "2i", 0.3915, 0.4189, 0.3446], ["Cr", "1a", 0, 0, 0], ["F", "2i", 0.042, 0.7626, 0.338], ["F", "2i", 0.2482, 0.3769, 0.0551], ["F", "2i", 0.3924, 0.9431, 0.7628]], "relaxed_in": "r²SCAN+U (U = 1 eV on Cr)", "starting_structure": "a calculated one from the Alexandria database"}, "ground_state": {"method": "r²SCAN+U", "program": "dft", "energy_above_hull_meV_per_atom": 32, "magnetic_order": "antiferromagnetic"}, "notes_on_the_results": {"notes": ["The anisotropy is not settled, since second variation comes out unstable, and self-consistent runs alone aren't made for an order of so low a symmetry. The finest k-mesh has 40 points, with a smearing of 0.05 eV. An unstable response may be the method's fault, or the calculated collinear order may be no minimum."]}, "run_times": {"this_calculation": ["r²SCAN single point with force-theorem magnetic anisotropy, stopped by an error, 3 runs (18 atoms, 40 k-points, spin-polarised): 34 to 81 s each on 16 vCPUs (AMD EPYC), summing to 2.5 min.", "r²SCAN single point (18 atoms, 40 k-points, spin-polarised): 15 s on 16 vCPUs (AMD EPYC).", "pymatgen, Ewald sums of magnetic dipoles: 1 s on 4 vCPUs (AMD EPYC).", "Together these used 44 vCPU-minutes."]}}